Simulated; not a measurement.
{"formula": "Sr2PdAuAl4", "space_group": "Amm2", "property": "relaxed structure and formation energy", "method": {"name": "r²SCAN", "program": "our DFT code", "known_error": "On alloys and other crystals with few anions or none in our tests, it missed measured formation enthalpies by 0.05 eV per atom and volumes by 1.5% on average. Its competing phases and elements may have used any of our builds. Put on one zero, their energies agreed within 0.13 meV per atom in nine of ten, but about one magnetic run in fifty ended in another state."}, "notes": ["A learned potential took the relaxation's first steps, and DFT finished it. No distortion of lower symmetry was looked for, except any that an order of spins or orbitals brings, so the crystal may be unstable against one.", "The values with spin–orbit coupling rest on a further run, with no atom moved. All the others leave it out. In our tests on six compounds, our DFT code and VASP differed by 0.01 eV per atom on average in the coupling's effect on the formation energy.", "The hull is built from a list of measured and predicted phases of these elements, in the same method. Most of those were relaxed by a learned potential and then loosely by DFT, which in a few left the potential's cell as it was.", "In our tests the cohesive energies of 22 transition metals missed by 0.4 eV per atom on average, and a compound carries its elements' errors in proportion.", "The states at the Fermi level are averaged over about 0.1 eV.", "A label such as Sr1 counts that element's sites, in the structure's order.", "Our list of phases has no other structure of this formula, so none was compared."], "structure": {"cell": {"a": 7.393, "b": 4.26, "c": 11.589}, "sites": [["Sr", "2a", 0, 0, 0], ["Sr", "2b", 0.5, 0, 0.098], ["Pd", "2a", 0, 0, 0.2698], ["Au", "2b", 0.5, 0, 0.8243], ["Al", "4c", 0.1846, 0, 0.7245], ["Al", "4c", 0.3062, 0, 0.371]], "relaxed_in": "r²SCAN", "before_relaxation": {"source": "a calculated one from the Open Quantum Materials Database", "space_group": "Amm2", "cell": {"a": 7.424, "b": 4.286, "c": 11.446}, "sites": [["Sr", "2a", 0, 0, 0], ["Sr", "2b", 0.5, 0, 0.1023], ["Pd", "2a", 0, 0, 0.2713], ["Au", "2b", 0.5, 0, 0.8272], ["Al", "4c", 0.1855, 0, 0.7226], ["Al", "4c", 0.3049, 0, 0.378]]}}, "values": {"formation_energy_eV_per_atom": -0.62, "energy_above_hull_meV_per_atom": 8, "cohesive_energy_eV_per_atom": 3.81, "band_gap_eV": 0.0, "states_at_fermi_level_per_eV_per_atom": 0.42, "unenhanced_sommerfeld_coefficient_mJ_per_K2_per_mol_of_atoms": 0.99, "density_g_per_cm3": 5.34, "volume_Å3_per_atom": 22.81, "magnetic_order": "none", "formation_energy_with_spin_orbit_eV_per_atom": -0.633, "band_gap_with_spin_orbit_eV": 0.0, "states_at_fermi_level_with_spin_orbit_per_eV_per_atom": 0.42, "dimensions_of_bonding": 3, "is_polar": true, "nearest_neighbours_Å": {"Pd–Al": 2.55, "Au–Al": 2.6, "Sr–Pd": 3.13, "Sr–Au": 3.17}, "neighbours": {"Sr1": "3 Pd (1 at 3.13 and 2 at 3.41 Å), 10 Al (4 at 3.45, 2 at 3.47 and 4 at 3.63 Å) and 2 Sr at 3.87 Å", "Sr2": "3 Au (1 at 3.17 and 2 at 3.38 Å), 10 Al (2 at 3.47, 4 at 3.48 and 4 at 3.68 Å) and 2 Sr at 3.87 Å", "Pd": "6 Al (2 at 2.55 and 4 at 2.58 Å) and 3 Sr (1 at 3.13 and 2 at 3.41 Å)", "Au": "6 Al (2 at 2.60 and 4 at 2.62 Å) and 3 Sr (1 at 3.17 and 2 at 3.38 Å)", "Al1": "2 Pd at 2.58 Å, 1 Au at 2.60 Å, 3 Al (1 at 2.73 and 2 at 2.87 Å) and 5 Sr (1 at 3.47, 2 at 3.48 and 2 at 3.63 Å)", "Al2": "1 Pd at 2.55 Å, 2 Au at 2.62 Å, 3 Al at 2.87 Å and 5 Sr (2 at 3.45, 1 at 3.47 and 2 at 3.68 Å)"}, "lowest_mixture_of_other_formulas": [{"formula": "SrPdAl2", "space_group": "Cmcm", "share_of_atoms": 0.5, "formation_energy_eV_per_atom": -0.665, "structure_is_by_analogy": true}, {"formula": "SrAuAl3", "space_group": "I4mm", "share_of_atoms": 0.312, "formation_energy_eV_per_atom": -0.539, "structure_is_by_analogy": true}, {"formula": "SrAuAl", "space_group": "P2_13", "share_of_atoms": 0.188, "formation_energy_eV_per_atom": -0.682, "structure_is_from": "Alexandria"}], "energy_above_that_mixture_meV_per_atom": 8}, "notes_on_the_results": {"notes": ["The formation energy is relative to fcc Sr (ferromagnetic in r²SCAN, unlike the real metal; the moments lower that metal by about 8 meV per Sr atom), fcc Pd (ferromagnetic in r²SCAN, unlike the real metal; the moments lower that metal by about 10 meV per Pd atom), fcc Au and fcc Al.", "No moments survive from a start with parallel spins."]}, "run_times": {"relaxation_and_ground_state": ["The learned potential PET-MAD, first guess at the structure, which DFT may not use (8 atoms): 16 s on 4 vCPUs (AMD EPYC).", "Our DFT code, r²SCAN single point, 4 runs (8 atoms): from 12 s (162 k-points, light settings) to 27 s (540 k-points) on 4 vCPUs (AMD EPYC), summing to 71 s.", "Our DFT code, r²SCAN relaxation, 2 runs (8 atoms, 5 steps): 11 s (240 k-points) and 17 s (540 k-points) on 16 vCPUs (AMD EPYC).", "Our DFT code, r²SCAN single point with band energies (8 atoms, 240 k-points, bands at 204 k-points): 13 s on 16 vCPUs (AMD EPYC).", "Our DFT code, r²SCAN single point with density of states (8 atoms, 108 k-points, 864-point k-mesh for the density of states): 21 s on 4 vCPUs (AMD EPYC).", "Our DFT code, r²SCAN+SOC single point with density of states (8 atoms, 108 k-points, 864-point k-mesh for the density of states): 29 s on 16 vCPUs (AMD EPYC).", "Together these used 26 vCPU-minutes."]}}